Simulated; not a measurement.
{"formula": "MgAg", "space_group": "Pm-3m", "property": "relaxed structure and ground state", "method": {"name": "PBE0", "program": "dft", "in_general": "The crystal is relaxed with density functional theory in a plane-wave PAW code, using PBE0, a hybrid functional with a quarter of exact exchange, with spin. DFT starts from a learned potential's guess (PET-MAD or PET-OMat) where that lies near the starting structure, and from the starting structure too where the guess goes far. A few collinear magnetic orders are tried wherever a moment survives, and the relaxation keeps the starting symmetry unless such an order lowers it. All this is at 0 K, for perfectly ordered crystals, without zero-point energy, spin–orbit coupling, a Hubbard U or long-range dispersion forces. Here r²SCAN relaxes each crystal first and searches its magnetic orders. PBE0 then relaxes it again on a coarser k-mesh, and its energy is corrected to the usual mesh by the change that r²SCAN shows between the two. In HSE06, where we tested it, that leaves an error of about 2 meV per atom in an insulator, and up to 20 in a metal. Where both functionals give a crystal no moments and a gap of over 0.15 eV, and r²SCAN shows that the coarser mesh displaces its structure, that is corrected in the same way."}, "notes": ["PBE0 began from r²SCAN's result, and ran on a coarser k-mesh. Its energy is corrected to the usual mesh by the change that r²SCAN shows between the two, which in a metal leaves it uncertain by 5 to 20 meV per atom."], "structure": {"cell": {"a": 3.329}, "sites": [["Mg", "1a", 0, 0, 0], ["Ag", "1b", 0.5, 0.5, 0.5]], "relaxed_in": "PBE0", "starting_structure": "a measured one from the Crystallography Open Database", "before_relaxation": {"space_group": "Pm-3m", "cell": {"a": 3.311}, "sites": [["Mg", "1a", 0, 0, 0], ["Ag", "1b", 0.5, 0.5, 0.5]]}}, "values": {"volume_Å3_per_atom": 18.44, "density_g_per_cm3": 5.95, "formation_energy_eV_per_atom": -0.232, "band_gap_eV": 0.0, "magnetic_order": "none"}, "measured": ["Measured at an unlisted temperature: a = 3.311 Å (Matsuo et al., Scripta Metallurgica, 1978; COD 1509456). The relaxed volume is 1.6% larger."], "notes_on_the_results": {"notes": ["Relaxed MgAg: space group Pm-3m, 2 atoms in the primitive cell, 18.44 Å³ per atom, 5.95 g/cm³", "Neighbours: Mg has 8 Ag at 2.88 Å and 6 Mg at 3.33 Å. Ag has 8 Mg at 2.88 Å and 6 Ag at 3.33 Å.", "Formation energy: −0.232 eV per atom, from hcp Mg (space group P6_3/mmc) and fcc Ag (space group Fm-3m).", "Magnetism: no moments. No lower state with moments came from a search in r²SCAN.", "r²SCAN had relaxed the crystal to 18.03 Å³ per atom.", "Band gap (PBE0): none, so it is a metal."]}, "run_times": {"this_calculation": ["The learned potential PET-MAD, first guess at the structure, which DFT may not use (2 atoms): 14 s on 4 vCPUs (Intel Xeon).", "r²SCAN single point, 6 runs (2 atoms): from 1 s (1,458 k-points, light settings) to 5 s (256 k-points, spin-polarised) on 4 vCPUs, summing to 18 s.", "r²SCAN relaxation, 2 runs (2 atoms, 4 steps): 6 s (2,916 k-points) and 8 s (5,488 k-points) on 4 vCPUs (AMD EPYC).", "PBE0 relaxation (2 atoms, 1,372 k-points, 4 steps): 1.7 min on 16 vCPUs (Intel Xeon).", "Together these used 30 vCPU-minutes."]}}